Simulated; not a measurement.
{"formula": "MgHgSe2", "space_group": "P3m1", "property": "point defect", "of": {"defect": "Mg vacancy"}, "method": {"name": "HSE06 supercell at one k-point, with the atoms held where r²SCAN+rVV10 left them after a search in PBEsol, and corrected for its size", "program": "VASP 6.6.1, with our DFT code for the band gap and the permittivities, and pydefect 0.10.1 for the correction", "known_error": "This sort of defect wasn't checked systematically, but donors' levels deeper than 0.1 eV were 0.3 eV from measured ones on average, and anion vacancies' 0.5 eV; it binds localised holes less deeply than our study in r²SCAN, by up to 2 eV in the widest gaps."}, "notes": ["Charges from +4 to −2 were calculated, in a supercell of 48 atoms whose images lie 11.0 Å apart. There, at one mean-value k-point, away from Γ, VASP relaxed 35 defect structures with PBEsol, and then, with r²SCAN+rVV10, the best at each charge that the defect held. A relaxation stops, often at its first step in the second functional, once it is predicted to gain under 4 meV more in the first or 8 meV in the second, and that gain is counted. One that runs out of steps may have up to 50 meV left. The size correction (after Kumagai and Oba) uses a static permittivity of 10.8 to 13.1 by axis.", "At a charge of 0 or above, the vacancy's holes can bond the anions around it in many ways. So further starting structures brought those anions together, or moved one towards the empty site. The most promising new structures, if any, were also relaxed in r²SCAN+rVV10, and count where it finds them clearly lower. A still lower one isn't ruled out.", "Only the nearest neighbours are listed, so longer bonds may be left out.", "The remaining notes are on the crystal's structure and ground state.", "Without spin–orbit coupling, a narrow gap in r²SCAN+rVV10 of a compound of Sb, Te, Hg or Tl can be too wide as well as too narrow."], "caution": "Some of these results are doubtful; see the notes after them.", "values": {"host_band_gap_eV": 1.15, "stable_charges": [2, -2], "transition_levels": [{"charges": "+2/-2", "above_valence_band_eV": 0.59, "below_conduction_band_eV": 0.55}]}, "structure": {"cell": {"a": 4.279, "c": 6.94}, "sites": [["Mg", "1a", 0, 0, 0], ["Hg", "1b", "1/3", "2/3", 0.4892], ["Se", "1a", 0, 0, 0.6283], ["Se", "1b", "1/3", "2/3", 0.106]], "relaxed_in": "r²SCAN+rVV10", "starting_structure": "a calculated one from the Open Quantum Materials Database"}, "ground_state": {"method": "r²SCAN+rVV10", "program": "our DFT code", "energy_above_hull_meV_per_atom": 38, "magnetic_order": "none"}, "notes_on_the_results": {"notes": ["VASP then ran HSE06 on seven of the defect's structures and on the perfect cell, with the atoms held. Those are the states that were stable in r²SCAN or might become so, and the hybrid hasn't tested any other charge. The valence-band top is the perfect cell's highest level, moved by r²SCAN's step from its k-point to the true top, and the gap of 1.1 eV is HSE06's by our DFT code. These values leave out spin–orbit coupling, which narrows the ground state's gap by 0.09 eV.", "As the Fermi level rises through the gap, the defect's charge goes from +2 to −2. (+2/−2) lies 0.59 eV above the valence-band top and 0.55 eV below the conduction-band bottom. It takes more than one electron at once (negative U), and there the charge +1 lies 0.31 eV higher, 0 lies 0.21 eV higher and −1 lies 0.26 eV higher.", "Counting from the valence-band top, the study from r²SCAN+rVV10's energies, in the same gap, has (+2/−1) at 0.39 eV; (−1/−2) at 0.63 eV. That study's energy at a charge of −1 isn't plain r²SCAN's, whose self-interaction tends to spread a carrier. The trapped hole's energy is taken from its orbital, as calculated in the same structure without that carrier.", "At a charge of −2, its 4 nearest Se (at first 2.58 Å away) move about 0.15 Å inwards. At a charge of +2, one Se atom nearby moves 2.4 Å, into the empty site, and then has 2 Se at 2.41 Å.", "With self-interaction taken out, the study in r²SCAN traps a hole 0.63 eV from the valence-band top, at a charge of −1. Methods can differ by half an eV or more on such a carrier, even on one structure.", "Another form of this crystal is 3 meV per atom lower, so this one may be unstable to a distortion that this supercell can't hold."]}, "run_times": {"this_property": ["Our DFT code, r²SCAN single point, 2 runs (4 atoms): 5 s (108 k-points) and 10 s (450 k-points) on 4 vCPUs (AMD EPYC).", "Our DFT code, r²SCAN single point with band energies, 2 runs (4 atoms, 243 k-points): 5 s (bands at 4 k-points) and 13 s (bands at 173 k-points) on 4 vCPUs (AMD EPYC).", "Our DFT code, HSE06 single point (4 atoms, 196 k-points): 22 s on 16 vCPUs (AMD EPYC).", "Our DFT code, r²SCAN single point with band energies (4 atoms, 240 k-points, bands at 4 k-points): 7 s on 4 vCPUs (AMD EPYC).", "Our DFT code, r²SCAN DFPT Γ-point phonons, permittivity and Born charges with their ground state (4 atoms, 450 k-points, further k-points of its own for the field's response): 26 s on 16 vCPUs (AMD EPYC).", "pydefect, finite-size charge corrections, 46 runs: 1 to 4 s each on 4 vCPUs, summing to 1.7 min.", "Its runs, timed or not, include those on the perfect crystal, and the semilocal search for the defect's structures."]}}